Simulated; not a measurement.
{"material": "amorphous SiO₂/largely crystalline HfO₂ with an oxide layer of 50% La and 50% Na, at 10.9×10¹⁴ cations/cm²", "family": "thinner and thicker dipole layers between amorphous silica and largely crystalline hafnia", "design": {"dopant": "Na", "codopant": "La", "share": 50, "cations": 12}, "added_cations_1e14_per_cm2": {"La": 5.44, "Na": 5.44}, "method": "Learned potentials made this structure. NEP89 quenched the two films, and PET-MAD relaxed them, and then, with every mass set to 25 u, melted the middle of the stack at 5000 K, held it at 3200 K for 4.5 ps, cooled it to 1400 K in 9 ps and then to 100 K, and relaxed it. r²SCAN at 500 eV (PAW, Γ point, dipole correction) then relaxed it for up to 12 steps, towards 0.12 eV/Å. Atoms tagged 0 stayed where the potentials put them, and those tagged 2 moved as one body. The undoped stacks' and crystalline oxides' values were calculated beforehand in the DFT code, with the same PAW files. A threshold shift is the vacuum step of a blank, which is the same stack with a layer of HfO₂, less this stack's. The blank's layer has as many cations as this one. What HSE06 adds to the blank is taken from a blank with eight. No cell was tested for whether bonds still join the silica to the hafnia.", "check_against_measurements": "At this dose the method failed its check. With La, Al and Y, mean shifts from the blank were 0.37 V off, where predicting no shift gives 0.29, though the three came out in the measured order. From the stack with no layer, which wasn't the check's zero, they were 0.20 V off. The measured values were interpolated or scaled from other doses, and the other elements and quantities are unchecked at this one. Measured with La alone, in other stacks: −55 mV for each 10¹⁴/cm² (Suarez-Segovia et al., IEEE Electron Device Letters), and −0.35 V from a cap of unknown dose (Sato et al., VLSI Symposium 2008). No measured shift was compared for Na.", "limits": "There is no silicon channel, gate metal or fixed charge, and the layer was put at the interface by hand. The potentials have no explicit long-range electrostatics. PET-MAD's energies favour large dipoles more than r²SCAN's do, so it probably exaggerates differences between layers. The slab's free faces can set its gap. The melt's height is fixed by an assumed volume for each oxide, which the added thickness mostly repeats.", "note": "This is one small glass. Its step scatters from glass to glass by 0.6 to 1.2 V, depending on the layer, so only the mean of many is a prediction. A state's shares are as the DFT code divides it among the atoms, and another division would give other shares.", "zero_of_the_shifts": "The blank only adds HfO₂ to HfO₂, which should shift nothing, yet its vacuum step lies 0.41 ± 0.05 V from that of the stack with no layer, for an unknown cause. So the zero of these shifts is unsure by about that much, and those from the blank were mostly more negative than the measured ones.", "threshold_shift_of_all_cells_V": {"mean": -1.613, "standard_error": 0.081, "cells": 126, "mean_from_the_stack_with_no_layer": -1.198}, "r2SCAN": {"vacuum_step_hafnia_less_silica_eV": 0.981, "slab_gap_eV": 3.164, "highest_filled_state_shares": {"Si": 0.0, "O": 0.96, "Hf": 0.04, "Na": 0.0, "La": 0.0}, "lowest_empty_state_shares": {"Si": 0.21, "O": 0.67, "Hf": 0.0, "Na": 0.08, "La": 0.05}, "threshold_shift_V": -3.542, "largest_force_left_eV_per_angstrom": 1.687, "dopants": {"La": {"effective_coordination_number": 5.32, "oxygen_bond_angstrom": 2.429, "share_of_its_oxygens_on_Si": 0.55, "share_of_its_oxygens_on_Hf": 0.55}, "Na": {"effective_coordination_number": 4.54, "oxygen_bond_angstrom": 2.394, "share_of_its_oxygens_on_Si": 0.84, "share_of_its_oxygens_on_Hf": 0.2}}, "Si_O_Si_bridges": 38, "oxygens_on_one_Si": 20, "O_O_bonds": 0}, "structure_from_the_learned_potentials": {"cell_angstrom": [10.5, 10.5, 30.0], "elements": "Si O O O O O Si Si Si O O Si O O O O Si O Si O O Si Si O O O Si O O Si O O Si Si O Si O Si O O Si Si Si O O O O O Si O O O O O O O O O Si O O O Si O Si O Si O O O Si O Hf Hf Hf O O O O O O O O O O O O Hf Hf Hf O O Hf Hf Hf O Hf Hf O Hf Hf O O O O O Hf O O O Hf Hf O Hf O O O Hf O Hf O O O O O O O O Hf O O O O O O Hf Hf Hf O Hf O O O O O O Na La La Na Na La O O O O O La O O O Na O O Na La Na La", "tags": "111000101110100101011000000101000111100011001001010100101011011010010101222211222112211111121122212121211122111121112212211112222212212122211122111111111111111111111111", "positions_angstrom": [[9.55, 6.429, 11.007], [8.894, 5.391, 9.87], [5.078, 0.82, 10.368], [1.648, 9.165, 5.588], [3.771, 7.743, 5.21], [7.476, 1.032, 5.851], [2.863, 4.577, 15.013], [8.667, 5.42, 8.264], [5.793, 9.141, 16.943], [7.154, 2.738, 15.786], [6.08, 1.053, 12.798], [5.131, 8.196, 5.997], [7.105, 5.276, 14.857], [7.151, 5.95, 8.145], [3.136, 3.356, 7.154], [7.961, 10.437, 11.34], [9.757, 3.975, 6.242], [8.837, 6.354, 12.461], [4.71, 3.02, 7.126], [2.976, 4.945, 11.595], [1.751, 4.251, 9.396], [0.182, 9.459, 6.204], [2.316, 7.725, 5.907], [6.136, 0.165, 7.874], [9.752, 8.157, 5.867], [8.655, 4.036, 7.431], [6.038, 0.501, 6.314], [10.386, 1.09, 13.093], [9.465, 2.635, 5.437], [1.546, 4.488, 11.022], [4.958, 1.707, 6.188], [1.26, 6.576, 5.488], [10.224, 6.617, 6.052], [4.778, 1.475, 11.885], [1.442, 4.744, 14.271], [4.398, 4.633, 12.346], [6.05, 8.854, 12.311], [5.891, 5.716, 7.156], [1.317, 1.88, 8.455], [0.708, 3.971, 6.959], [5.917, 1.342, 9.078], [6.954, 10.174, 12.613], [0.189, 0.71, 8.614], [9.818, 6.382, 7.624], [8.364, 4.808, 17.093], [0.458, 9.828, 7.78], [9.933, 0.17, 5.488], [4.786, 3.09, 11.875], [9.016, 1.282, 6.205], [0.901, 3.213, 11.789], [6.062, 6.858, 5.982], [10.05, 0.544, 10.075], [9.345, 1.273, 7.825], [4.539, 5.926, 8.047], [3.528, 7.715, 9.842], [2.402, 7.455, 7.517], [9.69, 7.903, 10.48], [9.585, 5.311, 5.314], [10.064, 2.57, 12.562], [3.498, 0.693, 12.427], [4.741, 8.423, 7.568], [7.854, 9.928, 13.902], [7.084, 4.343, 16.17], [5.104, 2.772, 8.67], [8.563, 1.192, 10.532], [5.697, 9.625, 5.491], [1.774, 3.389, 8.024], [0.588, 5.796, 11.241], [5.662, 4.224, 6.556], [7.133, 8.288, 16.458], [3.788, 7.325, 8.324], [7.422, 1.714, 9.511], [4.452, 4.418, 24.35], [7.952, 9.67, 24.368], [6.201, 1.754, 23.253], [7.952, 0.638, 22.976], [2.232, 9.104, 19.509], [5.061, 2.312, 18.598], [6.203, 8.376, 24.737], [4.453, 3.165, 22.765], [7.955, 8.42, 22.782], [0.818, 1.553, 18.915], [0.946, 6.183, 19.58], [6.199, 5.565, 24.782], [6.198, 0.319, 24.789], [6.465, 4.509, 20.009], [4.588, 10.174, 20.039], [0.97, 7.954, 20.674], [6.174, 0.847, 19.477], [4.398, 8.023, 20.057], [7.676, 10.025, 19.9], [4.452, 0.638, 22.968], [9.152, 8.311, 16.978], [9.587, 5.598, 18.476], [4.451, 9.672, 24.365], [0.951, 0.639, 22.968], [0.951, 4.419, 24.355], [7.857, 3.236, 20.662], [4.454, 8.417, 22.781], [9.491, 0.626, 19.373], [7.95, 4.418, 24.353], [9.445, 10.217, 17.382], [2.701, 0.322, 24.786], [5.682, 4.521, 16.997], [6.192, 7.528, 20.89], [9.648, 7.091, 21.214], [2.703, 7.008, 23.262], [9.698, 3.126, 24.728], [2.996, 1.028, 17.55], [9.627, 1.898, 21.064], [4.952, 4.351, 18.805], [2.796, 0.498, 19.493], [9.704, 8.378, 24.738], [8.09, 8.228, 20.6], [0.218, 6.942, 17.206], [10.086, 9.423, 20.248], [7.952, 5.893, 22.97], [9.701, 1.756, 23.257], [3.9, 6.205, 19.0], [9.703, 7.009, 23.263], [2.703, 5.566, 24.783], [2.563, 1.735, 21.015], [4.972, 9.638, 15.633], [2.81, 7.262, 21.19], [2.84, 3.928, 18.592], [2.703, 3.126, 24.72], [0.947, 3.166, 22.771], [9.703, 0.321, 24.79], [2.702, 1.755, 23.251], [7.951, 3.166, 22.768], [2.908, 5.774, 16.106], [9.701, 5.566, 24.783], [0.953, 5.891, 22.969], [9.345, 7.87, 15.023], [0.952, 8.416, 22.781], [2.162, 5.799, 17.979], [0.952, 9.673, 24.364], [6.202, 7.008, 23.261], [6.2, 3.124, 24.722], [1.633, 2.517, 17.255], [5.058, 8.371, 18.148], [8.524, 7.353, 18.738], [4.453, 5.891, 22.964], [2.702, 8.378, 24.735], [2.991, 3.09, 15.718], [6.323, 0.114, 17.513], [1.931, 1.623, 13.911], [0.516, 6.8, 13.853], [3.614, 8.829, 11.965], [10.079, 4.242, 15.584], [10.195, 9.594, 12.021], [7.161, 7.437, 14.175], [4.093, 4.596, 13.946], [9.338, 3.354, 13.739], [7.963, 1.979, 19.024], [1.717, 8.353, 12.85], [5.543, 5.689, 12.051], [4.984, 1.563, 16.24], [0.608, 4.333, 17.658], [9.392, 4.43, 20.058], [8.918, 2.516, 11.358], [0.937, 7.725, 9.209], [0.384, 1.988, 15.891], [6.368, 1.877, 21.159], [6.421, 6.969, 10.492], [1.069, 3.532, 20.527], [7.506, 4.302, 12.787], [8.921, 1.2, 15.207]]}, "structure_after_r2SCAN": {"cell_angstrom": [10.5, 10.5, 30.0], "elements": "Si O O O O O Si Si Si O O Si O O O O Si O Si O O Si Si O O O Si O O Si O O Si Si O Si O Si O O Si Si Si O O O O O Si O O O O O O O O O Si O O O Si O Si O Si O O O Si O Hf Hf Hf O O O O O O O O O O O O Hf Hf Hf O O Hf Hf Hf O Hf Hf O Hf Hf O O O O O Hf O O O Hf Hf O Hf O O O Hf O Hf O O O O O O O O Hf O O O O O O Hf Hf Hf O Hf O O O O O O Na La La Na Na La O O O O O La O O O Na O O Na La Na La", "tags": "111000101110100101011000000101000111100011001001010100101011011010010101222211222112211111121122212121211122111121112212211112222212212122211122111111111111111111111111", "positions_angstrom": [[9.695, 6.213, 11.05], [8.952, 5.31, 9.843], [5.034, 0.594, 10.237], [1.648, 9.165, 5.588], [3.771, 7.743, 5.21], [7.476, 1.032, 5.851], [3.566, 4.004, 15.007], [8.667, 5.42, 8.264], [6.278, 8.161, 16.929], [7.992, 1.96, 15.484], [5.924, 0.599, 12.774], [5.131, 8.196, 5.997], [7.708, 4.716, 15.061], [7.151, 5.95, 8.145], [3.136, 3.356, 7.154], [8.01, 10.239, 11.421], [9.757, 3.975, 6.242], [8.866, 6.106, 12.419], [4.71, 3.02, 7.126], [3.114, 4.764, 11.649], [1.882, 4.232, 9.383], [0.182, 9.459, 6.204], [2.316, 7.725, 5.907], [6.136, 0.165, 7.874], [9.752, 8.157, 5.867], [8.655, 4.036, 7.431], [6.038, 0.501, 6.314], [10.558, 0.95, 13.132], [9.465, 2.635, 5.437], [1.709, 4.278, 11.009], [4.958, 1.707, 6.188], [1.26, 6.576, 5.488], [10.224, 6.617, 6.052], [4.643, 0.95, 11.794], [2.091, 4.137, 14.416], [4.572, 4.173, 12.198], [6.208, 8.436, 12.32], [5.891, 5.716, 7.156], [1.317, 1.88, 8.455], [0.708, 3.971, 6.959], [5.914, 1.304, 9.097], [6.973, 9.83, 12.642], [0.189, 0.71, 8.614], [9.818, 6.382, 7.624], [9.146, 3.735, 17.111], [0.458, 9.828, 7.78], [9.933, 0.17, 5.488], [4.42, 2.545, 11.89], [9.016, 1.282, 6.205], [1.138, 2.886, 11.594], [6.062, 6.858, 5.982], [10.035, 0.446, 10.052], [9.345, 1.273, 7.825], [4.539, 5.926, 8.047], [3.452, 7.617, 9.845], [2.402, 7.455, 7.517], [9.893, 7.694, 10.572], [9.585, 5.311, 5.314], [10.323, 2.435, 12.53], [3.428, 0.016, 12.254], [4.741, 8.423, 7.568], [7.83, 9.714, 13.982], [7.861, 3.501, 16.117], [5.104, 2.772, 8.67], [8.573, 1.027, 10.641], [5.697, 9.625, 5.491], [1.774, 3.389, 8.024], [0.648, 5.46, 11.313], [5.662, 4.224, 6.556], [7.625, 7.265, 16.632], [3.788, 7.325, 8.324], [7.402, 1.604, 9.666], [5.476, 3.388, 24.204], [8.976, 8.64, 24.222], [7.225, 0.724, 23.108], [8.976, -0.392, 22.83], [3.153, 8.444, 19.553], [5.772, 1.186, 18.729], [7.227, 7.346, 24.592], [5.477, 2.135, 22.62], [8.979, 7.39, 22.637], [1.733, 0.69, 18.738], [1.862, 5.745, 18.969], [7.223, 4.535, 24.637], [7.222, -0.711, 24.644], [7.437, 3.492, 20.051], [5.627, 9.212, 20.04], [1.95, 7.15, 20.509], [7.184, -0.177, 19.369], [5.388, 7.107, 20.15], [8.624, 8.938, 19.576], [5.476, -0.392, 22.822], [9.618, 7.485, 16.871], [10.51, 4.72, 18.219], [5.475, 8.642, 24.219], [1.975, -0.391, 22.823], [1.975, 3.389, 24.21], [8.91, 2.25, 20.526], [5.478, 7.388, 22.636], [10.483, -0.347, 19.225], [8.974, 3.388, 24.208], [10.276, 9.324, 17.299], [3.725, -0.708, 24.64], [6.5, 3.285, 17.052], [7.203, 6.542, 20.807], [10.716, 6.094, 21.047], [3.727, 5.978, 23.117], [10.722, 2.096, 24.583], [3.869, 0.232, 17.272], [10.627, 0.93, 20.917], [5.905, 3.244, 18.933], [3.953, -0.289, 19.311], [10.728, 7.348, 24.593], [9.118, 7.239, 20.488], [0.33, 5.964, 16.489], [10.941, 8.519, 20.267], [8.976, 4.863, 22.824], [10.725, 0.726, 23.112], [5.081, 5.13, 19.083], [10.727, 5.979, 23.118], [3.727, 4.537, 24.637], [3.583, 0.803, 20.866], [5.555, 8.335, 15.515], [3.732, 6.26, 21.008], [3.765, 2.964, 18.649], [3.727, 2.096, 24.575], [1.971, 2.136, 22.626], [10.727, -0.709, 24.644], [3.726, 0.725, 23.106], [8.975, 2.136, 22.622], [3.842, 5.086, 16.176], [10.725, 4.536, 24.638], [1.977, 4.861, 22.824], [9.621, 7.795, 14.881], [1.976, 7.387, 22.636], [3.339, 4.881, 18.066], [1.976, 8.643, 24.218], [7.226, 5.979, 23.116], [7.224, 2.094, 24.577], [2.458, 1.685, 17.083], [5.481, 7.501, 18.144], [9.409, 6.372, 18.66], [5.477, 4.861, 22.819], [3.726, 7.349, 24.59], [3.803, 2.449, 15.574], [6.886, -0.83, 17.318], [2.27, 1.464, 13.71], [0.604, 5.995, 14.068], [3.622, 8.125, 12.159], [10.821, 3.331, 15.554], [10.219, 9.179, 12.274], [7.399, 6.987, 14.228], [4.643, 4.3, 13.826], [9.98, 3.582, 13.525], [8.928, 0.982, 18.854], [1.768, 7.662, 12.993], [5.829, 4.971, 11.671], [5.791, 0.901, 16.109], [1.648, 3.586, 17.506], [10.38, 3.48, 19.806], [9.026, 2.316, 11.5], [1.054, 7.905, 9.26], [1.115, 1.219, 15.788], [7.447, 0.84, 21.025], [6.794, 6.651, 10.691], [1.99, 2.514, 20.407], [7.772, 3.989, 12.805], [9.608, 0.153, 15.337]]}, "run_times": ["melt and quench of 2 cells with the learned potential PET-MAD, 64 runs (168 atoms): 3,001 to 10,819 s each on 4 vCPUs (AMD EPYC, Intel Xeon).", "r²SCAN relaxation, 126 runs (168 atoms): 140 to 1,086 s each on 16 vCPUs (AMD EPYC, Intel Xeon).", "HSE06 single point, 4 runs (168 atoms): 629 to 934 s each on 16 vCPUs (AMD EPYC, Intel Xeon)."]}